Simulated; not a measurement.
{"formula": "CaInP", "space_group": "Pnma", "property": "band gap", "method": {"name": "HSE06, without phonons or spin–orbit coupling, but for the values that name the coupling", "program": "dft", "known_error": "In our tests on 27 semiconductors to which it gave under 1 eV, HSE06 missed the measured gap by 0.2 eV on average."}, "notes": ["HSE06's band edges were sought on its k-mesh, at points where the ground state's bands lie at or near their edges, and where its own levels pointed to a narrower gap. So a place that symmetry doesn't fix is usually taken from those bands, and is only rough.", "Coordinates of k are in the reciprocal axes of the conventional cell."], "structure": {"cell": {"a": 10.81, "b": 4.17, "c": 6.728}, "sites": [["Ca", "4c", 0.093, 0.25, 0.2003], ["In", "4c", 0.1266, 0.25, 0.6816], ["P", "4c", 0.3201, 0.25, 0.4328]], "relaxed_in": "r²SCAN+rVV10", "starting_structure": "a calculated one from the Alexandria database"}, "values": {"band_gap_eV": 0.42, "gap_type": "indirect", "valence_top_at": "near k = (0.01, 0.06, 0.28)", "conduction_bottom_at": "near k = (0, 0.47, 0.13)", "least_direct_gap_eV": 0.52, "least_direct_gap_at": "near k = (0, 0, 0.3)", "band_gap_with_spin_orbit_eV": 0.41}, "ground_state": {"method": "r²SCAN+rVV10", "program": "dft", "energy_above_hull_meV_per_atom": 95, "band_gap_eV": 0.3, "magnetic_order": "none"}, "notes_on_the_results": {"notes": ["The gap with spin–orbit coupling is HSE06's, less the 0.01 eV that the coupling takes from the gap in r²SCAN on this structure."]}, "run_times": {"this_property": ["HSE06 single point with band energies (12 atoms, 72 k-points, bands at 7 k-points): 25 s on 16 vCPUs (AMD EPYC).", "r²SCAN single point, 2 runs (12 atoms): 7 s (36 k-points) and 14 s (120 k-points) on 4 vCPUs (AMD EPYC).", "r²SCAN single point with band energies, 2 runs (12 atoms, 80 k-points): 7 s (bands at 68 k-points) and 9 s (bands at 106 k-points) on 16 vCPUs (AMD EPYC).", "r²SCAN single point with band energies, 3 runs (12 atoms, 80 k-points): from 10 s (bands at 10 k-points) to 19 s (bands at 41 k-points) on 4 vCPUs (AMD EPYC), summing to 40 s.", "r²SCAN+SOC single point with band energies (12 atoms, 48 k-points, with a search for the band edges over many further k-points): 17 s on 16 vCPUs (AMD EPYC).", "Together these used 20 vCPU-minutes.", "Of these, the runs added for a study of the band edges with spin–orbit coupling (methods run: r²SCAN, r²SCAN+SOC) used 13 vCPU-minutes.", "A calculation may also rest on runs that weren't added for it."]}}